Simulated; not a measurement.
{"material": "amorphous SiO₂/largely crystalline HfO₂ with an oxide layer of 50% Bi and 50% Sn, at 3.6×10¹⁴ cations/cm²", "family": "thinner and thicker dipole layers between amorphous silica and largely crystalline hafnia", "design": {"dopant": "Bi", "codopant": "Sn", "share": 50, "cations": 4}, "added_cations_1e14_per_cm2": {"Bi": 1.81, "Sn": 1.81}, "method": "Learned potentials made this structure. NEP89 quenched the two films, and PET-MAD relaxed them, and then, with every mass set to 25 u, melted the middle of the stack at 5000 K, held it at 3200 K for 4.5 ps, cooled it to 1400 K in 9 ps and then to 100 K, and relaxed it. r²SCAN at 500 eV (PAW, Γ point, dipole correction) then relaxed it for up to 12 steps, towards 0.12 eV/Å. Atoms tagged 0 stayed where the potentials put them, and those tagged 2 moved as one body. The undoped stacks' and crystalline oxides' values were calculated beforehand in the DFT code, with the same PAW files. A threshold shift is the vacuum step of a blank, which is the same stack with a layer of HfO₂, less this stack's. The blank's layer has as many cations as this one. What HSE06 adds to the blank is taken from a blank with eight. No cell was tested for whether bonds still join the silica to the hafnia.", "check_against_measurements": "At this dose the method failed its check. With La, Al and Y, mean shifts from the blank were 0.165 V off, where predicting no shift gives 0.166, though the three came out in the measured order. From the stack with no layer, which wasn't the check's zero, they were 0.05 V off. The measured values were interpolated or scaled from other doses, and the other elements and quantities are unchecked at this one. No measured shift was compared for Bi. No measured shift was compared for Sn.", "limits": "There is no silicon channel, gate metal or fixed charge, and the layer was put at the interface by hand. The potentials have no explicit long-range electrostatics. PET-MAD's energies favour large dipoles more than r²SCAN's do, so it probably exaggerates differences between layers. The slab's free faces can set its gap. The melt's height is fixed by an assumed volume for each oxide, which the added thickness mostly repeats.", "note": "This is one small glass. Its step scatters from glass to glass by 0.6 to 1.2 V, depending on the layer, so only the mean of many is a prediction. A state's shares are as the DFT code divides it among the atoms, and another division would give other shares.", "zero_of_the_shifts": "The blank only adds HfO₂ to HfO₂, which should shift nothing, yet its vacuum step lies 0.21 ± 0.05 V from that of the stack with no layer, for an unknown cause. So the zero of these shifts is unsure by about that much, and those from the blank were mostly more negative than the measured ones. This layer's mean shift is negative from the blank and positive from the stack with no layer, so the calculation doesn't show which way it moves a threshold.", "threshold_shift_of_all_cells_V": {"mean": -0.192, "standard_error": 0.061, "cells": 123, "mean_from_the_stack_with_no_layer": 0.01}, "r2SCAN": {"vacuum_step_hafnia_less_silica_eV": -1.89, "slab_gap_eV": 3.639, "highest_filled_state_shares": {"Si": 0.02, "O": 0.92, "Hf": 0.02, "Bi": 0.04, "Sn": 0.0}, "lowest_empty_state_shares": {"Si": 0.02, "O": 0.51, "Hf": 0.17, "Bi": 0.11, "Sn": 0.19}, "threshold_shift_V": 0.147, "largest_force_left_eV_per_angstrom": 0.089, "dopants": {"Bi": {"effective_coordination_number": 3.51, "oxygen_bond_angstrom": 2.187, "share_of_its_oxygens_on_Si": 0.14, "share_of_its_oxygens_on_Hf": 1.0}, "Sn": {"effective_coordination_number": 4.81, "oxygen_bond_angstrom": 2.022, "share_of_its_oxygens_on_Si": 0.67, "share_of_its_oxygens_on_Hf": 0.44}}, "Si_O_Si_bridges": 42, "oxygens_on_one_Si": 12, "O_O_bonds": 0}, "structure_from_the_learned_potentials": {"cell_angstrom": [10.5, 10.5, 28.0], "elements": "Si O O O O O O Si O Si O O Si O Si Si O O O O O O O Si O Si Si Si O Si O O Si O Si O O O Si Si O O O O O O Si Si O O O O O O Si Si O O O O O Si Si O O O O Si O Si O Si O Hf Hf O Hf Hf Hf O O Hf Hf O O Hf Hf O Hf O O O O O O O Hf O Hf Hf O O O Hf O O O O O O Hf O O Hf O O O Hf O O O Hf O O O Hf O Hf O O O O O O O Hf Hf O Hf Hf O O O O O O Bi O O O O Bi Sn O Sn", "tags": "00010101010100010110011010101001110000010110100111100011001011001011111012222121222122121121212221111221221122111111122222211221112121211221211111111111111", "positions_angstrom": [[4.192, 7.309, 6.24], [10.113, 2.678, 6.916], [5.676, 0.878, 5.118], [5.732, 10.227, 12.255], [7.445, 2.252, 6.623], [4.816, 4.878, 11.86], [2.158, 2.069, 6.394], [4.569, 9.202, 11.653], [2.629, 6.923, 6.012], [3.623, 2.741, 14.422], [1.363, 6.406, 8.341], [2.476, 5.541, 10.61], [7.486, 5.762, 8.574], [6.693, 7.176, 8.461], [5.198, 10.013, 5.937], [8.632, 0.235, 9.8], [8.448, 8.192, 6.373], [7.73, 5.293, 10.088], [8.885, 7.395, 11.306], [10.499, 6.681, 5.973], [5.989, 3.708, 5.25], [3.887, 3.4, 9.853], [0.882, 7.754, 10.49], [3.377, 1.341, 7.19], [1.326, 0.874, 13.093], [1.363, 6.176, 6.713], [10.168, 8.463, 11.315], [5.959, 2.256, 6.0], [3.242, 10.155, 11.579], [1.162, 3.162, 7.076], [6.44, 9.789, 6.958], [6.014, 6.106, 14.032], [1.154, 6.233, 9.958], [9.81, 9.937, 10.686], [8.837, 1.728, 7.221], [5.156, 6.067, 5.88], [8.263, 9.516, 8.776], [6.666, 4.734, 7.62], [5.213, 7.354, 9.078], [8.875, 5.749, 11.156], [4.788, 8.552, 5.334], [7.887, 0.414, 13.573], [4.819, 5.871, 9.534], [4.737, 2.256, 7.1], [7.614, 0.751, 10.919], [1.644, 3.34, 8.632], [6.424, 5.077, 6.026], [6.907, 0.904, 12.365], [0.094, 8.544, 12.885], [3.732, 1.865, 13.04], [8.323, 4.962, 12.51], [8.926, 6.031, 7.891], [8.643, 1.626, 8.828], [3.774, 10.405, 6.606], [2.628, 1.045, 12.162], [0.597, 7.521, 14.083], [4.245, 7.67, 7.838], [7.83, 5.786, 5.526], [5.02, 8.528, 10.213], [1.404, 4.589, 6.39], [0.428, 8.348, 15.458], [0.81, 1.892, 14.258], [8.938, 6.659, 6.38], [8.978, 0.225, 6.608], [0.232, 0.868, 15.337], [2.813, 1.052, 8.687], [10.356, 5.379, 10.552], [2.613, 2.438, 9.561], [2.034, 1.96, 10.967], [3.987, 4.898, 10.504], [10.023, 6.295, 14.168], [8.029, 9.513, 7.166], [0.75, 9.364, 19.255], [9.488, 1.454, 22.455], [4.24, 9.287, 21.354], [0.741, 7.848, 22.879], [5.988, 1.452, 22.456], [8.899, 0.18, 15.283], [9.488, 6.703, 22.454], [3.425, 6.514, 16.37], [2.49, 8.171, 21.062], [7.737, 9.29, 21.358], [2.489, 6.7, 22.451], [4.307, 4.168, 19.261], [0.735, 5.408, 22.821], [0.739, 4.037, 21.353], [9.692, 5.411, 18.52], [7.734, 5.41, 22.828], [2.425, 0.043, 18.781], [0.987, 6.508, 18.003], [7.74, 2.602, 22.881], [7.581, 9.743, 19.206], [5.989, 2.923, 21.066], [5.854, 9.682, 17.21], [7.74, 7.852, 22.882], [4.238, 7.849, 22.88], [7.737, 4.04, 21.356], [5.758, 4.46, 17.062], [7.68, 8.621, 17.505], [4.344, 2.952, 17.427], [4.268, 9.419, 19.243], [2.489, 2.92, 21.061], [4.236, 2.599, 22.88], [4.348, 8.112, 17.299], [7.734, 0.161, 22.83], [9.477, 0.201, 20.871], [6.412, 2.415, 12.583], [4.497, 8.007, 12.735], [0.741, 2.599, 22.879], [2.484, 0.196, 20.869], [2.507, 5.317, 18.59], [2.499, 9.117, 17.302], [4.954, 8.123, 15.274], [3.906, 6.487, 14.468], [4.26, 4.25, 14.281], [9.153, 7.312, 18.034], [7.429, 3.886, 14.857], [0.739, 9.287, 21.353], [9.487, 8.175, 21.066], [5.984, 0.2, 20.87], [0.735, 0.158, 22.823], [4.238, 4.038, 21.353], [2.485, 5.446, 20.869], [3.951, 1.359, 18.559], [6.326, 7.164, 17.732], [5.989, 6.7, 22.455], [5.983, 5.449, 20.868], [5.798, 5.56, 18.781], [2.034, 2.831, 14.746], [7.922, 8.871, 15.531], [4.239, 0.158, 22.826], [2.693, 3.955, 17.24], [5.99, 8.174, 21.067], [1.072, 1.394, 18.33], [9.476, 5.45, 20.869], [7.511, 3.424, 16.91], [5.788, 0.354, 18.791], [9.488, 2.925, 21.066], [2.489, 1.451, 22.453], [0.521, 8.369, 17.426], [4.238, 5.407, 22.824], [9.491, 9.866, 17.274], [7.78, 4.527, 18.917], [0.714, 4.316, 19.255], [2.074, 6.936, 13.835], [4.427, 2.065, 15.64], [6.536, 8.181, 13.839], [6.363, 2.153, 18.096], [10.131, 2.916, 13.796], [4.074, 6.688, 18.824], [8.268, 1.636, 16.413], [9.59, 1.032, 18.666], [6.159, 4.278, 13.201], [9.278, 4.525, 16.685], [9.259, 4.551, 14.39]]}, "structure_after_r2SCAN": {"cell_angstrom": [10.5, 10.5, 28.0], "elements": "Si O O O O O O Si O Si O O Si O Si Si O O O O O O O Si O Si Si Si O Si O O Si O Si O O O Si Si O O O O O O Si Si O O O O O O Si Si O O O O O Si Si O O O O Si O Si O Si O Hf Hf O Hf Hf Hf O O Hf Hf O O Hf Hf O Hf O O O O O O O Hf O Hf Hf O O O Hf O O O O O O Hf O O Hf O O O Hf O O O Hf O O O Hf O Hf O O O O O O O Hf Hf O Hf Hf O O O O O O Bi O O O O Bi Sn O Sn", "tags": "00010101010100010110011010101001110000010110100111100011001011001011111012222121222122121121212221111221221122111111122222211221112121211221211111111111111", "positions_angstrom": [[4.192, 7.309, 6.24], [10.113, 2.678, 6.916], [5.676, 0.878, 5.118], [5.662, 10.166, 12.273], [7.445, 2.252, 6.623], [4.758, 4.882, 11.88], [2.158, 2.069, 6.394], [4.524, 9.156, 11.612], [2.629, 6.923, 6.012], [3.572, 2.643, 14.329], [1.363, 6.406, 8.341], [2.452, 5.563, 10.612], [7.486, 5.762, 8.574], [6.693, 7.176, 8.461], [5.198, 10.013, 5.937], [8.594, 0.234, 9.798], [8.448, 8.192, 6.373], [7.71, 5.252, 10.074], [8.829, 7.343, 11.274], [10.499, 6.681, 5.973], [5.989, 3.708, 5.25], [3.856, 3.4, 9.886], [0.817, 7.75, 10.466], [3.377, 1.341, 7.19], [1.273, 0.765, 13.024], [1.363, 6.176, 6.713], [10.095, 8.432, 11.294], [5.959, 2.256, 6.0], [3.186, 10.081, 11.515], [1.162, 3.162, 7.076], [6.44, 9.789, 6.958], [6.029, 6.008, 13.981], [1.126, 6.231, 9.949], [9.741, 9.929, 10.723], [8.837, 1.728, 7.221], [5.156, 6.067, 5.88], [8.263, 9.516, 8.776], [6.666, 4.734, 7.62], [5.213, 7.354, 9.078], [8.857, 5.695, 11.137], [4.788, 8.552, 5.334], [7.866, 0.314, 13.499], [4.815, 5.878, 9.555], [4.737, 2.256, 7.1], [7.498, 0.696, 10.861], [1.644, 3.34, 8.632], [6.424, 5.077, 6.026], [6.847, 0.826, 12.331], [-0.001, 8.474, 12.87], [3.68, 1.789, 12.943], [8.313, 4.878, 12.476], [8.926, 6.031, 7.891], [8.643, 1.626, 8.828], [3.774, 10.405, 6.606], [2.565, 0.966, 12.093], [0.549, 7.41, 14.007], [4.245, 7.67, 7.838], [7.83, 5.786, 5.526], [5.036, 8.548, 10.175], [1.404, 4.589, 6.39], [0.397, 8.233, 15.385], [0.765, 1.789, 14.182], [8.938, 6.659, 6.38], [8.978, 0.225, 6.608], [0.209, 0.764, 15.274], [2.813, 1.052, 8.687], [10.343, 5.355, 10.538], [2.598, 2.431, 9.561], [1.969, 1.915, 10.929], [3.954, 4.908, 10.504], [10.009, 6.161, 14.143], [8.029, 9.513, 7.166], [0.696, 9.151, 19.156], [9.428, 1.233, 22.351], [4.18, 9.066, 21.25], [0.681, 7.627, 22.775], [5.929, 1.231, 22.352], [8.907, -0.002, 15.176], [9.428, 6.482, 22.35], [3.372, 6.369, 16.171], [2.43, 7.95, 20.958], [7.678, 9.069, 21.253], [2.429, 6.479, 22.347], [4.249, 3.948, 19.161], [0.676, 5.187, 22.717], [0.679, 3.816, 21.249], [9.637, 5.213, 18.412], [7.674, 5.189, 22.724], [2.388, -0.177, 18.68], [0.933, 6.278, 17.862], [7.68, 2.381, 22.777], [7.525, 9.511, 19.102], [5.929, 2.702, 20.962], [5.818, 9.486, 17.098], [7.68, 7.631, 22.778], [4.178, 7.628, 22.776], [7.677, 3.819, 21.252], [5.712, 4.243, 16.97], [7.623, 8.412, 17.386], [4.297, 2.74, 17.325], [4.219, 9.199, 19.142], [2.429, 2.699, 20.956], [4.177, 2.378, 22.776], [4.295, 7.902, 17.146], [7.674, -0.06, 22.726], [9.417, -0.02, 20.766], [6.356, 2.335, 12.555], [4.451, 7.908, 12.63], [0.681, 2.378, 22.775], [2.424, -0.025, 20.765], [2.432, 5.075, 18.496], [2.444, 8.908, 17.213], [4.916, 7.998, 15.143], [3.862, 6.371, 14.283], [4.229, 4.14, 14.217], [9.103, 7.112, 17.94], [7.396, 3.766, 14.793], [0.679, 9.066, 21.249], [9.428, 7.954, 20.962], [5.924, -0.021, 20.766], [0.676, -0.063, 22.719], [4.179, 3.817, 21.249], [2.426, 5.225, 20.764], [3.901, 1.138, 18.439], [6.27, 6.956, 17.631], [5.929, 6.48, 22.351], [5.923, 5.228, 20.764], [5.733, 5.35, 18.667], [1.986, 2.738, 14.647], [7.904, 8.689, 15.419], [4.179, -0.063, 22.721], [2.659, 3.756, 17.125], [5.93, 7.952, 20.962], [1.031, 1.179, 18.249], [9.416, 5.229, 20.765], [7.468, 3.218, 16.819], [5.737, 0.13, 18.684], [9.428, 2.704, 20.962], [2.429, 1.23, 22.349], [0.477, 8.154, 17.344], [4.178, 5.186, 22.72], [9.442, 9.675, 17.18], [7.733, 4.312, 18.806], [0.647, 4.102, 19.153], [2.019, 6.846, 13.688], [4.372, 1.91, 15.523], [6.509, 8.074, 13.728], [6.313, 1.925, 17.981], [10.088, 2.808, 13.704], [3.999, 6.451, 18.653], [8.245, 1.446, 16.302], [9.549, 0.827, 18.56], [6.14, 4.194, 13.15], [9.253, 4.334, 16.583], [9.231, 4.423, 14.34]]}, "run_times": ["melt and quench of 2 cells with the learned potential PET-MAD, 64 runs (155 atoms): 1,879 to 5,284 s each on 4 vCPUs (AMD EPYC, Intel Xeon).", "r²SCAN relaxation, 128 runs (155 atoms): 81 to 1,087 s each on 16 vCPUs (AMD EPYC, Intel Xeon).", "HSE06 single point, 4 runs (155 atoms): 502 to 830 s each on 16 vCPUs (AMD EPYC, Intel Xeon)."]}